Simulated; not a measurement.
{"formula": "CaSb2O4", "space_group": "C2/m", "property": "Mössbauer parameters", "of": {"nucleus": "121Sb"}, "method": {"name": "r²SCAN+rVV10", "program": "dft", "known_error": "In our tests its isomer shifts missed 16 measured ones by 0.5 mm/s on average, and its quadrupole couplings missed 83 measured ones of various elements, three of them Sb's, by 10% in the median."}, "notes": ["The parameters are for atoms at rest. Velocities are for the γ ray of 37.13 keV. The coupling is eQVzz, for the ground level's tabulated quadrupole moment Q of −543 mb (Stone, IAEA, INDC(NDS)-0833, 2021). A site's number counts its element's sites in the structure's order.", "The isomer shift is against InSb, from the density at the nucleus by a straight line that is fitted to the measured shifts of 16 sites. In our tests that line put InSb itself at +0.47 mm/s, and not at zero. How well it ranks similar crystals hasn't been tested.", "Spin–orbit coupling is left out, which can move the gradients at and beside Sb. In our tests it moved some heavy elements' by next to nothing, and Bi's in Bi₂Se₃ by over half.", "The remaining notes are on the crystal's structure and ground state.", "The gap in r²SCAN+rVV10 is typically 20 to 30% too narrow, by our tests."], "caution": "The crystal's structure or ground state is in some doubt; see the notes after the results.", "structure": {"cell": {"a": 18.975, "b": 4.083, "c": 5.958, "beta": 96.84}, "sites": [["Ca", "4i", 0.2413, 0, 0.2537], ["Sb", "4i", 0.0986, 0, 0.8411], ["Sb", "4i", 0.4127, 0, 0.708], ["O", "4i", 0.1007, 0, 0.1866], ["O", "4i", 0.2, 0, 0.8623], ["O", "4i", 0.3137, 0, 0.5929], ["O", "4i", 0.4046, 0, 0.0474]], "relaxed_in": "r²SCAN+rVV10", "starting_structure": "a guess, made by putting other elements into another crystal's structure, and relaxing or resizing it with learned potentials"}, "values": {"sites": {"Sb1": {"isomer_shift_mm_per_s": -2.1, "quadrupole_coupling_mm_per_s": 19.03, "Vzz_1e21_V_per_m2": -43.4, "asymmetry": 0.26, "Vzz_axis": "at 35° to its shortest bond (to O)"}, "Sb2": {"isomer_shift_mm_per_s": -2.37, "quadrupole_coupling_mm_per_s": 18.26, "Vzz_1e21_V_per_m2": -41.7, "asymmetry": 0.4, "Vzz_axis": "at 36° to its shortest bond (to O)"}}, "mean_isomer_shift_mm_per_s": -2.23}, "ground_state": {"method": "r²SCAN+rVV10", "program": "dft", "energy_above_hull_meV_per_atom": 16, "magnetic_order": "none"}, "notes_on_the_results": {"notes": ["By Löwdin's projections, Sb1's valence shell holds 1.62 s and 2.03 p electrons, of which the p orbital along the axis of Vzz holds 0.91 electrons, and the two across it 0.56 each on average; Sb2's valence shell holds 1.64 s and 2.02 p electrons, of which the p orbital along the axis of Vzz holds 0.91 electrons, and the two across it 0.56 each on average. These counts move charge from anions to cations, so they compare only between sites with like neighbours, and to about 0.03 electron. In our tests such counts followed large changes of a gradient, but not always those of about 10%. In a few test crystals an s electron was worth about −19 mm/s of shift, and a p electron +1.", "The remaining notes are on the crystal's structure and ground state.", "Learned potentials relaxed some other structures of this formula and put them higher, and DFT didn't calculate them, so one may still be lower."]}, "run_times": {"this_property": ["r²SCAN+rVV10 single point with electric field gradients (14 atoms, 200 k-points): 11 s on 16 vCPUs (AMD EPYC).", "r²SCAN+rVV10 single point (14 atoms, 200 k-points): 11 s on 16 vCPUs (AMD EPYC).", "Together these used 5.9 vCPU-minutes."]}}